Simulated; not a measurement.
{"formula": "Ca5Al2Sb6", "space_group": "Pbam", "property": "point defect", "of": {"defect": "Sb vacancy", "site": ["Sb", "4h", 0.0241, 0.4002, 0.5]}, "method": {"name": "HSE06 supercell at one k-point, with the atoms held where r²SCAN+rVV10 left them after a search in PBEsol, and corrected for its size", "program": "VASP 6.6.1, with our DFT code for the band gap and the permittivities, and pydefect 0.10.1 for the correction"}, "caution": "Some of these results are doubtful; see the notes after them.", "values": {"host_band_gap_eV": 0.63, "stable_charges": [1, 0, -1], "transition_levels": [{"charges": "+1/0", "above_valence_band_eV": 0.44, "below_conduction_band_eV": 0.19}, {"charges": "0/-1", "above_valence_band_eV": 0.55, "below_conduction_band_eV": 0.08}]}, "structure": {"cell": {"a": 12.033, "b": 14.018, "c": 4.456}, "sites": [["Ca", "2a", 0, 0, 0], ["Ca", "4g", 0.0922, 0.2477, 0], ["Ca", "4g", 0.1742, 0.513, 0], ["Al", "4h", 0.169, 0.7117, 0.5], ["Sb", "4g", 0.1612, 0.8212, 0], ["Sb", "4h", 0.0241, 0.4002, 0.5], ["Sb", "4h", 0.1562, 0.0939, 0.5]], "relaxed_in": "r²SCAN+rVV10", "starting_structure": "a calculated one from the Materials Project"}, "ground_state": {"method": "r²SCAN+rVV10", "program": "our DFT code", "energy_above_hull_meV_per_atom": 0, "magnetic_order": "none"}, "notes_on_the_results": {"notes": ["Charges from +3 to −1 were calculated, in a supercell of 78 atoms whose images lie 12.0 Å apart. There, at one mean-value k-point, away from Γ, VASP relaxed 13 defect structures with PBEsol, and then, with r²SCAN+rVV10, the best at each charge that the defect held. A relaxation stops, often at its first step in the second functional, once it is predicted to gain under 4 meV more in the first or 8 meV in the second, and that gain is counted. One that runs out of steps may have up to 50 meV left. The size correction (after Kumagai and Oba) uses a static permittivity of 15.3 to 18.9 by axis, from our DFT code's perturbation theory with r²SCAN. That functional gives this crystal a direct gap of only 0.39 eV, so the permittivity is a rough one, from a coarse k-mesh that avoids the points of high symmetry. Of three sites it is on the one that is lowest at a charge of +1, by 1.01 and 1.13 eV in PBEsol. Its other charges were started only there, and on another site its levels may differ.", "VASP then ran HSE06 on four of the defect's structures and on the perfect cell, with the atoms held. Those are the states that were stable in r²SCAN or might become so, and the hybrid hasn't tested any other charge. The valence-band top is the perfect cell's highest level, moved by r²SCAN's step from its k-point to the true top, and the gap of 0.6 eV is HSE06's by our DFT code. These values leave out spin–orbit coupling, which narrows the ground state's gap by 0.06 eV.", "As the Fermi level rises through the gap, the defect's charge goes from +1 to 0, then −1. (+1/0) lies 0.44 eV above the valence-band top and 0.19 eV below the conduction-band bottom. (0/−1) lies 0.55 eV above the valence-band top and 0.08 eV below the conduction-band bottom.", "Counting from the valence-band top, the study from r²SCAN+rVV10's energies, in the same gap, has (+1/0) at 0.29 eV; (0/−1) at 0.49 eV.", "At a charge of +1, its nearest Al (at first 2.80 Å away) moves about 0.55 Å outwards, its nearest Sb (at first 2.86 Å away) moves about 0.4 Å inwards, and its 4 nearest Ca (at first 3.20 to 3.28 Å away) move about 0.05 Å outwards. At a charge of 0, with one unpaired electron, its nearest Al (at first 2.80 Å away) moves by under 0.05 Å on average, its nearest Sb (at first 2.86 Å away) moves about 0.35 Å inwards, and its 4 nearest Ca (at first 3.20 to 3.28 Å away) move about 0.05 Å outwards. At a charge of −1, its nearest Al (at first 2.80 Å away) moves about 0.35 Å inwards, its nearest Sb (at first 2.86 Å away) moves about 0.3 Å inwards, and its 4 nearest Ca (at first 3.20 to 3.28 Å away) move about 0.05 Å inwards.", "Not every starting structure settled in the search for a distortion that traps an electron at a charge of +1, so a lower state at a charge of 0 may have been missed.", "The charge 0 is stable by only 0.06 eV, which is within this method's error, so it may not be stable at all. The level (0/−1) lies so near the conduction-band bottom that the charge −1 may not be stable.", "The remaining notes are on the crystal's structure and ground state.", "The ground state's band edges weren't searched for again with spin–orbit coupling, so its gap with that may be too wide.", "In r²SCAN+rVV10, a gap as narrow as this crystal's is often half the real one, or less."], "on_the_method": {"known_error": "This sort of defect wasn't checked systematically, but donors' levels deeper than 0.1 eV were 0.3 eV from measured ones on average, and anion vacancies' 0.5 eV."}}, "run_times": {"this_property": ["Our DFT code, r²SCAN single point, 2 runs (26 atoms): 22 s (12 k-points) and 56 s (81 k-points) on 4 vCPUs (Intel Xeon).", "Our DFT code, r²SCAN single point with band energies (26 atoms, 40 k-points, bands at 71 k-points): 4 s on one H100 GPU.", "Our DFT code, r²SCAN single point with band energies, 2 runs (26 atoms, 40 k-points): 28 s (bands at 12 k-points) and 73 s (bands at 7 k-points) on 4 vCPUs.", "Our DFT code, HSE06 single point with band energies (26 atoms, 12 k-points, bands at 2 k-points): 4.8 min on 32 vCPUs (Intel Xeon).", "Our DFT code, r²SCAN single point with band energies (26 atoms, 32 k-points, bands at 4 k-points): 11 s on 16 vCPUs (Intel Xeon).", "Our DFT code, r²SCAN DFPT permittivity and Born charges with their ground state (26 atoms, 12 k-points): 5.2 min on 16 vCPUs (AMD EPYC).", "Our DFT code, r²SCAN DFPT Γ-point phonons with their ground state (26 atoms, 12 k-points): 36 min on 16 vCPUs (Intel Xeon).", "pydefect, finite-size charge corrections, 19 runs: 2 to 5 s each on 4 vCPUs, summing to 47 s.", "Its runs, timed or not, include those on the perfect crystal, and the semilocal search for the defect's structures."]}}